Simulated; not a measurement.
{"formula": "Sr2Ca3LaTe6", "space_group": "C2/m", "property": "Bader charges", "method": {"name": "r²SCAN+rVV10, with Bader's analysis of the density", "program": "our DFT code", "known_error": "In our tests on over 100 crystals, our DFT code's and VASP's mean charges of an element differed by 0.01 e in the median, and by about 0.3 e at most, in perchlorates, where our DFT code's match a calculation with all the electrons."}, "notes": ["A Bader charge is not an oxidation state: in a salt it's usually smaller, and in an alloy it also counts how the atoms share the space.", "Our own script averages the atoms' charges, and gives any maximum of the density on a bond between two like atoms of a non-metal or metalloid to those atoms.", "Electrons between the atoms, as in an electride, count as an atom's unless the density has a maximum there.", "The values leave out spin–orbit coupling."], "structure": {"cell": {"a": 19.916, "b": 4.553, "c": 9.162, "beta": 103.16}, "sites": [["Sr", "4i", 0.333, 0, 0.1651], ["Ca", "2a", 0, 0, 0], ["Ca", "4i", 0.333, 0, 0.6669], ["La", "2c", 0, 0, 0.5], ["Te", "4i", 0.1634, 0, 0.0914], ["Te", "4i", 0.1677, 0, 0.5754], ["Te", "4i", 0.4972, 0, 0.7534]], "relaxed_in": "r²SCAN+rVV10", "starting_structure": "a calculated one from the Alexandria database"}, "values": {"mean_charges_e": {"Sr": 1.45, "Ca": 1.46, "La": 1.61, "Te": -1.48}, "mean_basin_volumes_Å3": {"Sr": 20.1, "Ca": 14.9, "La": 24.9, "Te": 49.1}}, "ground_state": {"method": "r²SCAN+rVV10", "program": "our DFT code", "energy_above_hull_meV_per_atom": 29, "magnetic_order": "none"}, "notes_on_the_results": {"notes": ["The remaining notes are on the crystal's structure and ground state.", "The ground state's Fermi level lies about 0.7 eV above a gap of about 1.5 eV, with 1 electron between them for every 12 atoms."]}, "run_times": {"this_property": ["Our DFT code, r²SCAN+rVV10 single point with Bader charges (12 atoms, 240 k-points): 26 s on 16 vCPUs (AMD EPYC)."]}}